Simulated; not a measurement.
{"formula": "V2Ru3Ir3", "space_group": "P-6m2", "property": "relaxed structure and formation energy", "method": {"name": "r²SCAN", "program": "dft", "known_error": "On alloys and other crystals with few anions or none in our tests, it missed measured formation enthalpies by 0.05 eV per atom and volumes by 1.5% on average. Its competing phases and elements may have used any of our builds. Put on one zero, their energies agreed within 0.13 meV per atom in nine of ten, but about one magnetic run in fifty ended in another state."}, "notes": ["A learned potential took the relaxation's first steps, and DFT finished it. No distortion of lower symmetry was looked for, except any that an order of spins or orbitals brings, so the crystal may be unstable against one.", "The values with spin–orbit coupling rest on a further run, with no atom moved. All the others leave it out.", "The hull is built from a list of measured and predicted phases of these elements, in the same method. Most of those were relaxed by a learned potential and then loosely by DFT, which in a few left the potential's cell as it was.", "In our tests the cohesive energies of 22 transition metals missed by 0.4 eV per atom on average, and a compound carries its elements' errors in proportion.", "The states at the Fermi level are averaged over about 0.1 eV.", "A label such as V1 counts that element's sites, in the structure's order.", "The formation energy is relative to bcc V, hcp Ru and fcc Ir."], "structure": {"cell": {"a": 5.413, "c": 4.287}, "sites": [["V", "1a", 0, 0, 0], ["V", "1d", "1/3", "2/3", 0.5], ["Ru", "3j", 0.4972, 0.5028, 0], ["Ir", "3k", 0.8346, 0.1654, 0.5]], "relaxed_in": "r²SCAN", "before_relaxation": {"source": "a calculated one from the Open Quantum Materials Database", "space_group": "P-6m2", "cell": {"a": 5.434, "c": 4.309}, "sites": [["V", "1a", 0, 0, 0], ["V", "1d", "1/3", "2/3", 0.5], ["Ru", "3j", 0.4973, 0.5027, 0], ["Ir", "3k", 0.8349, 0.1651, 0.5]]}}, "values": {"formation_energy_eV_per_atom": -0.356, "energy_above_hull_meV_per_atom": 20, "cohesive_energy_eV_per_atom": 6.56, "band_gap_eV": 0.0, "states_at_fermi_level_per_eV_per_atom": 1.02, "unenhanced_sommerfeld_coefficient_mJ_per_K2_per_mol_of_atoms": 2.42, "density_g_per_cm3": 14.99, "volume_Å3_per_atom": 13.6, "magnetic_order": "none", "formation_energy_with_spin_orbit_eV_per_atom": -0.359, "band_gap_with_spin_orbit_eV": 0.0, "states_at_fermi_level_with_spin_orbit_per_eV_per_atom": 1.07, "dimensions_of_bonding": 3, "is_polar": false, "nearest_neighbours_Å": {"V–Ru": 2.64, "V–Ir": 2.65}, "neighbours": {"V1": "6 Ir at 2.65 Å and 6 Ru at 2.71 Å [anticuboctahedron]", "V2": "6 Ru at 2.64 Å and 6 Ir at 2.71 Å [anticuboctahedron]", "Ru": "4 V (2 at 2.64 and 2 at 2.71 Å), 4 Ru (2 at 2.66 and 2 at 2.75 Å) and 4 Ir at 2.66 Å [anticuboctahedron]", "Ir": "4 V (2 at 2.65 and 2 at 2.71 Å), 4 Ru at 2.66 Å and 4 Ir (2 at 2.69 and 2 at 2.73 Å) [anticuboctahedron]"}, "shortest_distances_of_other_pairs_Å": {"V–V": 3.79}, "lowest_mixture_of_other_formulas": [{"formula": "VRuIr2", "space_group": "Amm2", "share_of_atoms": 0.75, "formation_energy_eV_per_atom": -0.437, "structure_is_from": "OQMD"}, {"formula": "V3Ru5", "space_group": "Pbam", "share_of_atoms": 0.167, "formation_energy_eV_per_atom": -0.29, "structure_is_by_analogy": true}, {"formula": "Ru", "share_of_atoms": 0.083}], "energy_above_that_mixture_meV_per_atom": 20}, "notes_on_the_results": {"notes": ["Another structure of this formula, one from OQMD in space group Pm, lies 17 meV per atom below the crystal. That structure has a formation energy of −0.373 eV per atom and 13.6 Å³ per atom, and is listed with 8 atoms in its primitive cell. On its own mesh of k-points, that structure's gap is zero in r²SCAN.", "No lower state came from starting with parallel or opposed spins."]}, "run_times": {"relaxation_and_ground_state": ["The learned potential PET-OMat, first guess at the structure, which DFT may not use (8 atoms): 13 s on 4 vCPUs (AMD EPYC).", "r²SCAN single point, 16 runs (8 atoms): from 13 s (392 k-points, light settings) to 38 s (392 k-points, spin-polarised, light settings) on 4 vCPUs (Intel Xeon), summing to 7.8 min.", "r²SCAN single point, 4 runs (16 atoms, spin-polarised, light settings): from 17 s to 52 s (both of those: 192 k-points) on 16 vCPUs, summing to 2.4 min.", "r²SCAN relaxation (8 atoms, 441 k-points, 6 steps): 24 s on 4 vCPUs (Intel Xeon).", "r²SCAN single point with band energies (8 atoms, 576 k-points, bands at 166 k-points): 36 s on 4 vCPUs (Intel Xeon).", "r²SCAN single point with density of states (8 atoms, 189 k-points, 1,512-point k-mesh for the density of states): 22 s on 4 vCPUs (Intel Xeon).", "r²SCAN+SOC single point with density of states (8 atoms, 189 k-points, 1,512-point k-mesh for the density of states): 19 s on 16 vCPUs (Intel Xeon).", "Together these used 81 vCPU-minutes."]}}